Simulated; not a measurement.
{"material": "amorphous SiO₂/largely crystalline HfO₂ with an oxide layer of 75% V and 25% Dy", "family": "dipole layers between amorphous silica and largely crystalline hafnia", "design": {"dopant": "V", "codopant": "Dy", "share": 25}, "added_cations_1e14_per_cm2": {"Dy": 1.81, "V": 5.44}, "method": "Learned potentials made this structure. NEP89 quenched the two films, and PET-MAD relaxed them, and then, with every mass set to 25 u, melted the middle of the stack at 5000 K, held it at 3200 K for 4.5 ps, cooled it to 1400 K in 9 ps and then to 100 K, and relaxed it. r²SCAN in our DFT code at 500 eV (PAW, Γ point, dipole correction) then relaxed it for up to 12 steps, towards 0.12 eV/Å. Atoms tagged 0 stayed where the potentials put them, and those tagged 2 moved as one body. The undoped stacks' and crystalline oxides' values were calculated beforehand in our DFT code, with the same PAW files. A threshold shift is the vacuum step of a blank, which is the same stack with a layer of HfO₂, less this stack's. The learned potential is poor for open 4f shells, so it melted Y in place of Dy, and only the DFT relaxation tells the two apart. There Dy is trivalent, with its 4f electrons held in the core, so their levels are left out of the gap.", "check_against_measurements": "This method missed its check: for six elements, differences between mean shifts were 0.32 V off, where 0.25 was allowed and predicting no change gives 0.44. That supports a large change's direction, and not its size. The other quantities are unchecked. Measured with Dy alone, in other stacks: about −0.25 V from a 1 nm cap, of which an unknown share reached the interface (Van Elshocht et al., Journal of Vacuum Science and Technology B 27, 209, 2009). No measured shift was compared for V.", "limits": "There is no silicon channel, gate metal or fixed charge, and the layer was put at the interface by hand. The potentials have no explicit long-range electrostatics. PET-MAD's energies favour large dipoles more than r²SCAN's do, so it probably exaggerates differences between layers. The slab's free faces can set its gap. The melt's height is fixed by an assumed volume for each oxide, which the added thickness mostly repeats.", "note": "This is one small glass. Its step scatters from glass to glass by 0.6 to 1.2 V, depending on the layer, so only the mean of many is a prediction. A state's shares are as our DFT code divides it among the atoms, and another division would give other shares.", "caution": "Some of these results are doubtful; see the notes after them.", "zero_of_the_shifts": "The blank only adds HfO₂ to HfO₂, which should shift nothing, yet its vacuum step lies 0.26 ± 0.05 V from that of the stack with no layer, for an unknown cause. So the zero of these shifts is unsure by about that much, and those from the blank were mostly more negative than the measured ones. This layer's mean shift is negative from the blank and positive from the stack with no layer, so the calculation doesn't show which way it moves a threshold.", "threshold_shift_of_all_cells_V": {"mean": -0.246, "standard_error": 0.07, "cells": 124, "mean_from_the_stack_with_no_layer": 0.017}, "r2SCAN": {"vacuum_step_hafnia_less_silica_eV": 0.594, "slab_gap_eV": 1.034, "highest_filled_state_shares": {"O": 0.95, "Si": 0.0, "Hf": 0.05, "Dy": 0.0, "V": 0.0}, "lowest_empty_state_shares": {"O": 0.27, "Si": 0.02, "Hf": 0.0, "Dy": 0.0, "V": 0.71}, "threshold_shift_V": -2.234, "largest_force_left_eV_per_angstrom": 0.341, "dopants": {"Dy": {"effective_coordination_number": 4.82, "oxygen_bond_angstrom": 2.244, "share_of_its_oxygens_on_Si": 0.27, "share_of_its_oxygens_on_Hf": 0.55}, "V": {"effective_coordination_number": 3.84, "oxygen_bond_angstrom": 1.71, "share_of_its_oxygens_on_Si": 0.42, "share_of_its_oxygens_on_Hf": 0.33}}, "Si_O_Si_bridges": 39, "oxygens_on_one_Si": 18, "O_O_bonds": 0}, "HSE06_on_that_structure": {"vacuum_step_hafnia_less_silica_eV": 0.601, "slab_gap_eV": 2.132}, "structure_from_the_learned_potentials": {"cell_angstrom": [10.5, 10.5, 30.0], "elements": "O O Si O Si O Si O O O O Si O Si O O Si O O O O O O Si O O O O Si O O O Si Si Si O O Si O O Si O Si O O Si Si O O Si O Si Si O Si Si O O O O O O O O O O O Si O O Si Si O O Hf Hf O O O Hf Hf O O O O Hf Hf O Hf O Hf Hf O O O O O O O Hf Hf O O O O O O O O O Hf Hf O O O Hf Hf O O Hf O Hf O O O O Hf O Hf Hf O Hf Hf O O O O O Hf O Hf O O O O O O O O O O O O O Dy V O O V O V O V O V V O O O Dy", "tags": "00001100111011010101000000110000100001011011001110101111010001100100101011122122111212212221211121221111211112211212122221222111222112221212122111111111111111111111111111", "positions_angstrom": [[2.664, 7.051, 7.557], [5.564, 3.476, 8.029], [6.219, 0.589, 7.059], [2.446, 10.055, 8.969], [7.092, 9.442, 11.915], [7.243, 10.443, 10.624], [6.163, 3.412, 6.528], [1.375, 8.033, 5.524], [0.34, 9.615, 13.285], [3.968, 3.428, 13.241], [2.443, 7.932, 17.786], [8.824, 4.387, 7.346], [4.562, 3.529, 10.492], [6.632, 10.319, 14.982], [7.292, 1.156, 8.171], [0.229, 7.292, 12.145], [5.41, 6.345, 6.035], [4.089, 7.175, 9.887], [6.736, 7.254, 5.726], [9.664, 0.101, 9.334], [0.376, 8.959, 7.776], [8.032, 5.595, 8.026], [9.531, 3.603, 8.587], [0.558, 3.048, 8.609], [3.46, 4.846, 8.607], [6.916, 9.828, 6.324], [0.987, 3.364, 17.43], [2.485, 4.96, 11.622], [0.179, 8.973, 6.178], [4.008, 6.889, 5.341], [3.392, 2.081, 8.629], [5.607, 4.732, 5.711], [2.417, 3.842, 18.062], [7.649, 8.38, 6.516], [3.836, 6.4, 8.484], [9.908, 4.815, 6.206], [5.872, 1.86, 6.062], [0.323, 0.715, 13.645], [5.21, 6.528, 7.633], [0.798, 9.192, 10.568], [4.59, 1.5, 16.247], [7.77, 8.082, 8.127], [5.364, 7.135, 10.92], [9.206, 6.866, 10.012], [9.162, 8.438, 5.879], [3.307, 0.58, 8.007], [7.892, 6.79, 9.073], [5.346, 0.825, 14.962], [8.569, 1.033, 18.701], [0.934, 4.253, 6.1], [5.755, 8.53, 11.642], [4.21, 3.451, 8.893], [8.163, 0.767, 9.549], [6.217, 8.974, 15.799], [0.692, 9.845, 9.098], [9.132, 7.119, 11.618], [0.987, 2.714, 5.479], [4.979, 5.968, 12.005], [1.383, 4.032, 7.63], [1.86, 5.415, 5.467], [4.829, 0.07, 7.755], [0.866, 2.772, 10.167], [8.436, 2.183, 10.391], [2.594, 0.757, 6.552], [7.766, 3.491, 6.547], [7.708, 0.412, 16.083], [0.278, 0.039, 5.671], [2.464, 6.873, 5.937], [6.643, 6.616, 10.076], [0.528, 1.597, 7.86], [1.011, 8.727, 12.063], [1.073, 1.298, 6.33], [4.536, 3.418, 20.901], [5.055, 8.577, 18.92], [3.661, 5.321, 20.56], [2.394, 8.58, 24.239], [0.924, 8.583, 22.845], [3.29, 2.332, 15.659], [8.894, 8.591, 22.638], [2.396, 1.578, 24.238], [9.127, 8.451, 20.447], [7.541, 8.874, 19.366], [5.561, 1.462, 19.488], [1.248, 10.332, 24.659], [1.034, 5.942, 17.187], [2.395, 5.076, 24.236], [10.312, 3.33, 23.123], [3.47, 2.73, 18.596], [7.649, 5.082, 24.223], [3.693, 6.829, 24.608], [5.058, 6.831, 23.133], [3.62, 1.494, 20.434], [3.692, 10.33, 24.614], [7.763, 6.708, 20.594], [9.934, 3.782, 12.259], [4.951, 6.911, 21.027], [8.895, 1.581, 22.641], [9.638, 5.257, 15.682], [0.927, 5.079, 22.84], [5.056, 10.33, 23.135], [2.145, 9.972, 17.634], [7.308, 4.04, 19.613], [10.427, 8.421, 18.927], [4.689, 10.326, 21.135], [3.641, 8.584, 22.653], [10.051, 10.263, 20.983], [9.918, 3.256, 20.881], [2.077, 4.786, 19.386], [1.683, 1.858, 20.326], [6.17, 8.582, 22.839], [5.059, 3.33, 23.132], [9.381, 1.329, 16.866], [4.823, 6.362, 15.791], [6.172, 1.579, 22.846], [9.708, 5.41, 18.702], [10.314, 6.831, 23.121], [3.774, 8.673, 20.46], [8.945, 6.834, 24.591], [6.502, 10.329, 24.657], [7.647, 8.582, 24.224], [8.898, 5.083, 22.638], [8.803, 4.929, 20.496], [1.248, 3.331, 24.659], [8.944, 10.334, 24.601], [3.644, 1.578, 22.652], [2.703, 10.126, 19.558], [0.941, 6.762, 19.078], [4.968, 5.353, 19.03], [7.65, 1.58, 24.228], [10.31, 10.334, 23.126], [3.692, 3.326, 24.608], [6.31, 7.039, 19.274], [10.316, 1.442, 19.968], [6.172, 5.082, 22.838], [6.503, 3.334, 24.654], [1.251, 6.828, 24.654], [10.257, 6.694, 20.926], [8.943, 3.332, 24.594], [2.881, 6.545, 16.366], [3.644, 5.077, 22.652], [5.627, 3.333, 18.843], [0.926, 1.582, 22.843], [6.504, 6.833, 24.652], [7.3, 6.686, 14.722], [10.127, 1.236, 14.95], [8.677, 5.948, 12.548], [0.534, 0.702, 17.954], [2.462, 7.072, 20.416], [1.844, 1.356, 13.47], [3.238, 4.704, 16.973], [10.08, 1.169, 12.244], [1.517, 3.965, 14.34], [1.486, 9.743, 15.632], [1.568, 7.002, 14.763], [10.424, 5.524, 13.713], [6.35, 7.156, 15.897], [7.036, 10.12, 13.402], [7.031, 6.723, 17.448], [2.186, 8.637, 14.496], [5.679, 2.407, 17.012], [9.923, 2.538, 11.239], [2.502, 8.644, 12.673], [3.992, 4.517, 11.838], [8.424, 8.542, 11.872], [10.133, 4.625, 17.149], [2.618, 2.781, 14.154], [9.036, 3.245, 17.107], [3.607, 8.444, 15.21], [3.927, 0.311, 17.136], [6.544, 10.444, 18.331]]}, "structure_after_r2SCAN": {"cell_angstrom": [10.5, 10.5, 30.0], "elements": "O O Si O Si O Si O O O O Si O Si O O Si O O O O O O Si O O O O Si O O O Si Si Si O O Si O O Si O Si O O Si Si O O Si O Si Si O Si Si O O O O O O O O O O O Si O O Si Si O O Hf Hf O O O Hf Hf O O O O Hf Hf O Hf O Hf Hf O O O O O O O Hf Hf O O O O O O O O O Hf Hf O O O Hf Hf O O Hf O Hf O O O O Hf O Hf Hf O Hf Hf O O O O O Hf O Hf O O O O O O O O O O O O O Dy V O O V O V O V O V V O O O Dy", "tags": "00001100111011010101000000110000100001011011001110101111010001100100101011122122111212212221211121221111211112211212122221222111222112221212122111111111111111111111111111", "positions_angstrom": [[2.664, 7.051, 7.557], [5.564, 3.476, 8.029], [6.219, 0.589, 7.059], [2.446, 10.055, 8.969], [7.191, 9.281, 11.856], [7.318, 10.26, 10.538], [6.163, 3.412, 6.528], [1.375, 8.033, 5.524], [0.462, 9.307, 13.186], [4.059, 3.133, 13.18], [2.474, 7.339, 17.653], [8.824, 4.387, 7.346], [4.598, 3.499, 10.475], [6.722, 9.68, 14.838], [7.292, 1.156, 8.171], [0.342, 7.028, 12.028], [5.41, 6.345, 6.035], [4.099, 7.128, 9.906], [6.736, 7.254, 5.726], [9.73, 0.067, 9.357], [0.376, 8.959, 7.776], [8.032, 5.595, 8.026], [9.531, 3.603, 8.587], [0.558, 3.048, 8.609], [3.46, 4.846, 8.607], [6.916, 9.828, 6.324], [1.084, 2.771, 17.299], [2.56, 4.816, 11.721], [0.179, 8.973, 6.178], [4.008, 6.889, 5.341], [3.392, 2.081, 8.629], [5.607, 4.732, 5.711], [2.497, 3.258, 17.961], [7.649, 8.38, 6.516], [3.836, 6.4, 8.484], [9.908, 4.815, 6.206], [5.872, 1.86, 6.062], [0.397, 0.389, 13.553], [5.21, 6.528, 7.633], [0.884, 8.995, 10.512], [4.653, 0.855, 16.211], [7.77, 8.082, 8.127], [5.379, 7.045, 10.937], [9.252, 6.777, 9.95], [9.162, 8.438, 5.879], [3.307, 0.58, 8.007], [7.904, 6.78, 9.072], [5.353, 0.06, 14.974], [8.57, 0.43, 18.632], [0.934, 4.253, 6.1], [5.801, 8.432, 11.644], [4.21, 3.451, 8.893], [8.193, 0.689, 9.532], [6.497, 8.104, 15.022], [0.727, 9.776, 9.123], [9.236, 6.924, 11.571], [0.987, 2.714, 5.479], [5.04, 5.853, 12.003], [1.383, 4.032, 7.63], [1.86, 5.415, 5.467], [4.829, 0.07, 7.755], [0.86, 2.775, 10.168], [8.458, 2.074, 10.41], [2.594, 0.757, 6.552], [7.766, 3.491, 6.547], [7.697, -0.372, 16.086], [0.278, 0.039, 5.671], [2.464, 6.873, 5.937], [6.653, 6.569, 10.055], [0.528, 1.597, 7.86], [1.149, 8.441, 11.98], [1.073, 1.298, 6.33], [4.559, 2.806, 20.808], [5.073, 8.0, 18.83], [3.703, 4.709, 20.47], [2.409, 7.943, 24.147], [0.938, 7.946, 22.753], [3.47, 1.823, 15.566], [8.909, 7.954, 22.546], [2.411, 0.941, 24.146], [9.158, 7.821, 20.35], [7.576, 8.25, 19.275], [5.582, 0.872, 19.462], [1.263, 9.694, 24.567], [1.065, 5.342, 17.055], [2.41, 4.439, 24.144], [10.327, 2.692, 23.031], [3.533, 2.133, 18.494], [7.664, 4.444, 24.131], [3.708, 6.192, 24.516], [5.073, 6.193, 23.041], [3.636, 0.883, 20.367], [3.707, 9.692, 24.522], [7.802, 6.066, 20.415], [9.931, 3.436, 12.412], [4.992, 6.307, 20.917], [8.91, 0.943, 22.549], [9.674, 4.617, 15.589], [0.942, 4.442, 22.748], [5.071, 9.693, 23.043], [2.154, 9.369, 17.604], [7.386, 3.377, 19.51], [10.457, 7.79, 18.818], [4.717, 9.704, 21.036], [3.655, 7.947, 22.561], [10.08, 9.625, 20.883], [9.958, 2.637, 20.808], [2.123, 4.175, 19.288], [1.697, 1.229, 20.176], [6.185, 7.944, 22.747], [5.074, 2.692, 23.04], [9.371, 0.652, 16.794], [4.762, 5.731, 15.439], [6.187, 0.941, 22.754], [9.773, 4.74, 18.603], [10.328, 6.194, 23.029], [3.803, 8.052, 20.394], [8.96, 6.196, 24.499], [6.517, 9.691, 24.565], [7.662, 7.945, 24.132], [8.913, 4.445, 22.546], [8.846, 4.301, 20.412], [1.263, 2.693, 24.567], [8.958, 9.696, 24.509], [3.659, 0.94, 22.56], [2.705, 9.486, 19.501], [0.97, 6.128, 18.982], [5.029, 4.724, 18.953], [7.665, 0.942, 24.136], [10.325, 9.696, 23.034], [3.707, 2.689, 24.516], [6.324, 6.452, 19.135], [10.315, 0.826, 19.91], [6.187, 4.444, 22.746], [6.518, 2.697, 24.562], [1.266, 6.191, 24.562], [10.29, 6.058, 20.816], [8.958, 2.695, 24.502], [2.884, 5.965, 16.24], [3.659, 4.439, 22.56], [5.684, 2.717, 18.778], [0.941, 0.944, 22.752], [6.519, 6.195, 24.56], [7.293, 5.488, 14.653], [10.103, 0.744, 14.853], [8.783, 5.726, 12.462], [0.518, 0.065, 17.841], [2.5, 6.45, 20.296], [1.897, 1.087, 13.436], [3.321, 4.164, 16.906], [10.248, 0.88, 12.098], [1.699, 3.664, 14.398], [1.632, 9.315, 15.522], [1.611, 6.602, 14.653], [10.46, 5.22, 13.729], [6.363, 6.362, 15.577], [7.207, 10.03, 13.291], [6.891, 6.189, 17.229], [2.341, 8.213, 14.424], [5.79, 1.712, 16.972], [9.974, 2.331, 11.252], [2.638, 8.307, 12.582], [4.069, 4.376, 11.903], [8.486, 8.328, 11.84], [10.196, 3.968, 17.052], [2.755, 2.447, 14.145], [9.122, 2.582, 17.026], [3.734, 7.949, 15.161], [3.924, -0.271, 17.12], [6.555, 9.867, 18.328]]}, "notes_on_the_results": {"known_limit": "Where our DFT code holds a lanthanide's 4f shell in the core, it uses pslibrary's PAW files with an added f projector. That projector was set by agreement with VASP, so a repeat in VASP isn't wholly independent. "}, "run_times": ["melt and quench of 2 cells with the learned potential PET-MAD, 64 runs (170 atoms): 2,067 to 5,485 s each on 4 vCPUs (AMD EPYC, Intel Xeon).", "r²SCAN relaxation in our DFT code, 127 runs (170 atoms): 118 to 1,572 s each on 16 vCPUs (AMD EPYC, Intel Xeon).", "HSE06 single point in our DFT code, 4 runs (170 atoms): 917 to 1,765 s each on 16 vCPUs (AMD EPYC, Intel Xeon)."]}